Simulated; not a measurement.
{"formula": "Zn2NI", "space_group": "Pnma", "property": "elastic stiffness", "method": {"name": "r²SCAN, from the stresses under strains of about 1% with the atoms relaxed, at 0 K", "program": "dft", "known_error": "In our tests of r²SCAN on semiconductors and insulators without moments, the bulk modulus was typically 6% from the measured one (167 crystals), and the shear modulus 4%, mostly too high (57)."}, "notes": ["The constants are the independent ones, in Voigt's notation, with x along a and y in the plane of a and b.", "The first three moduli are a polycrystal's, as Hill's means of Reuss's and Voigt's bounds, and they give the sound speeds and the Debye temperature. The hydrostatic bulk modulus is a single crystal's, in the limit of zero pressure. The minimum conductivity is Cahill's estimate of what vibrations alone would carry in the same solid fully disordered, at high temperature, and isn't the crystal's.", "An elastically stable crystal can still have unstable vibrations.", "The values leave out spin–orbit coupling.", "The remaining notes are on the crystal's structure and ground state.", "The gap in r²SCAN is typically 20 to 30% too narrow, by our tests.", "With spin–orbit coupling a gap in r²SCAN is usually too narrow, so it needn't be nearer the real one than the gap without."], "values": {"bulk_modulus_GPa": 63.5, "shear_modulus_GPa": 24.7, "young_modulus_GPa": 65.5, "poisson_ratio": 0.33, "elastically_stable": true, "elastic_constants_GPa": {"C11": 111, "C12": 39.0, "C13": 51.4, "C22": 121, "C23": 48.6, "C33": 72.3, "C44": 24.4, "C55": 39.0, "C66": 15.1}, "density_g_per_cm3": 5.69, "hydrostatic_bulk_modulus_GPa": 62.3, "bulk_modulus_bounds_GPa": [62.3, 64.7], "shear_modulus_bounds_GPa": [22.6, 26.7], "universal_anisotropy_index": 0.96, "bulk_over_shear_modulus": 2.58, "young_moduli_along_x_y_z_GPa": [74.1, 88.5, 39.8], "linear_compressibilities_along_x_y_z_per_TPa": [3.68, 3.51, 8.86], "longitudinal_sound_speed_km_per_s": 4.12, "transverse_sound_speed_km_per_s": 2.08, "mean_sound_speed_km_per_s": 2.33, "debye_temperature_K": 257, "minimum_lattice_thermal_conductivity_W_per_m_K": 0.63}, "structure": {"cell": {"a": 6.378, "b": 6.252, "c": 7.952}, "sites": [["Zn", "4a", 0, 0, 0], ["Zn", "4c", 0.1564, 0.25, 0.2992], ["N", "4c", 0.4434, 0.25, 0.3734], ["I", "4c", 0.4174, 0.25, 0.8827]], "relaxed_in": "r²SCAN", "starting_structure": "a calculated one from the Materials Project"}, "ground_state": {"method": "r²SCAN", "program": "dft", "energy_above_hull_meV_per_atom": 0, "magnetic_order": "none"}, "run_times": {"this_property": ["r²SCAN relaxation in a fixed cell for the elastic constants, 7 runs (16 atoms, 72 k-points): from 17 s (1 step) to 67 s (5 steps) on 4 vCPUs, summing to 5.7 min."]}}